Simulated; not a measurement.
{"formula": "NbSe3", "space_group": "P2_1/m", "property": "one free layer's structure and bands, and the energy to peel it off the crystal", "method": {"name": "r²SCAN+rVV10", "program": "dft", "known_error": "In our tests its exfoliation energies lay within the wide scatter of measurements for three crystals and 35% under the one measurement for a fourth, and of gapless layers only graphene has been compared, whose work function it put 0.3 eV too low."}, "notes": ["The layer's values leave out spin–orbit coupling.", "The shortest contact between the crystal's layers is Se–Se.", "The layer was relaxed with about 14 Å of vacuum between its images, keeping its symmetry, and wasn't tested for distortions or unstable vibrations. Its cell is converged to about 0.3% by its stress, with any steps made between relaxations in fixed cells.", "The space group and the ground state are the bulk crystal's, as are the sizes of the errors in the later notes, though their warnings about the method hold for the layer too.", "The remaining notes are on the crystal's structure and ground state.", "A crystal with this formula and space group has been made, but this one began from another, predicted structure, and needn't have the same arrangement of atoms."], "values": {"exfoliation_energy_meV_per_Å2": 26.9, "exfoliation_energy_meV_per_atom": 62, "layer_band_gap_eV": 0.0, "layer_states_at_fermi_level_per_eV_per_atom": 0.32, "layer_work_function_eV": 4.79, "layer_magnetic_order": "none", "layer_thickness_between_outermost_nuclei_Å": 6.15, "layer_strain_when_freed_percent": {"least": -0.2, "greatest": 0.0}, "layer_spacing_in_the_crystal_Å": 9.28, "shortest_contact_between_layers_Å": 3.81}, "structure": {"free_layer": {"layer_group_in_its_standard_setting": "pmmn", "cell": {"a": 3.479, "b": 5.282, "gamma": 90.0}, "columns": ["element", "x", "y", "height_Å"], "atoms": [["Nb", 0.75, 0.25, -1.54], ["Nb", 0.25, 0.75, 1.54], ["Se", 0.25, 0.0089, -3.077], ["Se", 0.25, 0.4911, -3.077], ["Se", 0.75, 0.75, -0.455], ["Se", 0.25, 0.25, 0.455], ["Se", 0.75, 0.5089, 3.077], ["Se", 0.75, 0.9911, 3.077]], "relaxed_in": "r²SCAN+rVV10"}, "bulk_crystal": {"cell": {"a": 5.295, "b": 3.477, "c": 9.373, "beta": 97.99}, "sites": [["Nb", "2e", 0.2095, 0.25, 0.3335], ["Se", "2e", 0.0734, 0.25, 0.8299], ["Se", "2e", 0.5891, 0.25, 0.8311], ["Se", "2e", 0.738, 0.25, 0.4514]], "relaxed_in": "r²SCAN+rVV10", "starting_structure": "a calculated one from the Alexandria database"}}, "ground_state": {"method": "r²SCAN+rVV10", "program": "dft", "energy_above_hull_meV_per_atom": 29, "magnetic_order": "none"}, "notes_on_the_results": {"notes": ["The remaining notes are on the crystal's structure and ground state.", "The crystal lies 29 meV per atom above another structure of this formula, a measured one (COD 1009037) in space group P2_1/m too but with its atoms arranged differently."]}, "run_times": {"this_property": ["r²SCAN+rVV10 single point, 6 runs (8 atoms): from 10 s (176 k-points, cell with vacuum) to 21 s (1,232 k-points) on 16 vCPUs (AMD EPYC), summing to 1.7 min.", "r²SCAN+rVV10 single point (8 atoms, 176 k-points, cell with vacuum): 25 s on 4 vCPUs (AMD EPYC).", "r²SCAN+rVV10 relaxation in a fixed cell, 4 runs (8 atoms, 176 k-points, cell with vacuum): from 11 s (5 steps) to 18 s (6 steps) on 16 vCPUs (AMD EPYC), summing to 56 s.", "r²SCAN+rVV10 single point with band energies (8 atoms, 176 k-points, bands at 144 k-points, cell with vacuum): 14 s on 16 vCPUs (AMD EPYC).", "Together these used 47 vCPU-minutes."]}}